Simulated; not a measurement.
{"title": "On LaCl₃(10-10), one La atom takes 2 Br in exchange for the surface's halide", "sort": "ligand exchange", "process": "A model of a step in thermal atomic layer etching. Materials and reagents are varied systematically, so this pair needn't be a known or workable etch.", "surface": "LaCl₃(10-10). The reacting atom is one of the top La atoms, chosen for its low coordination. It starts with 8 Cl as neighbours, of which no Cl is terminal.", "notation": "Each energy is that of its equation's right side less the left, so it's negative where energy is released. What isn't in square brackets is a gas.", "series": [{"series": "On chlorides, heavier halides and chlorinated surfaces, a metal atom takes 2 Br in exchange for the surface's halide", "what_changes": "the surface", "here": "LaCl₃(10-10)"}, {"series": "On LaCl₃(10-10), one La atom takes 2 of an anionic ligand in exchange for the surface's halide", "what_changes": "the ligand", "here": "Br"}, {"series": "On LaCl₃(10-10), one La atom takes one Br after another", "what_changes": "their number", "here": 2}], "method": {"slab": "The slab was cut from the crystal, at r²SCAN+rVV10's lattice, as a stoichiometric and nonpolar one whose ending the learned potential PET-MAD chose. Both its sides were relaxed in r²SCAN+rVV10 before its lowest atoms were held. For this record DFT relaxed all but the 24 held atoms of the slab's 96 (La₂₄Cl₇₂), in a periodic cell of 14.92 by 15.09 Å at 60° (1.96 nm²) that is 32.5 Å high.", "dft": "Plane-wave PAW DFT in our DFT code, with a cutoff of 570 eV (around which the plane waves fade out), the Γ point alone, Gaussian smearing of 0.02 eV and a dipole correction. Each gas is one molecule in a box, at the same cutoff. Structures were converged on r²SCAN+rVV10's own forces, to 0.03 eV/Å unless a doubt says otherwise, by our optimiser, in which a learned potential only chooses the next point. Each energy is then a single point with a search for lower electronic states, magnetic ones included. The values in HSE06-D3(BJ), rev-vdW-DF2, RPBE and ωB97M-V are such single points on r²SCAN+rVV10's structures, and not those methods' own minima or saddles. RPBE has no dispersion term, so can put a state that dispersion binds, as it does a large adsorbed molecule, far too high. VASP 6.6.1 repeated r²SCAN+rVV10's single points, with its own PAW datasets and a cutoff of 600 eV.", "search": "Each changed surface was searched with the potential PET-MAD-S 1.6, learned from r²SCAN without spin, with D3(BJ) added, in 144 to 480 relaxations from random starts, short hot dynamics, ligands placed anew and hops of anions. Only forms in which every ligand is whole and bonded to the reacting atom, and no other metal atom has moved by over 1.6 Å, were counted. Those counts include a deeper search, from new starts and with more moves of anions, for the surface with 2 Br on its La atom and 2 Cl fewer and the surface without its La atom and 3 Cl. The vacancy was also searched without the limit on moves, which gained 0.1 eV at most. Molecules' shapes and spins were searched with the learned potential OrbMol-v2. DFT relaxed the lowest one or few of each, and its own lowest is given. A lower form may exist.", "crystal": "The bulk crystal is LaCl₃ in the space group P6_3/m, relaxed in r²SCAN+rVV10, with a 4×4×5 mesh of k-points."}, "known_errors": ["This sort missed our check against the temperatures at which chlorosilanes and TiCl₄ begin to etch fluoride powders, which tests only an order. Over 17 cases, the energy of an atom's whole removal from one flat face in r²SCAN+rVV10 put 28 of 38 like pairs (74%) in the measured order, where the mark was 75% and chance gives 50%. Those cases rest on seven slabs, and no other ligand or sort of surface was tested.", "A search with twice the effort and another seed led DFT to a form of one of the changed surfaces over 0.1 eV lower in 11 of 46 repeated cases (by up to 1.33 eV). Those repeats were made without any deeper search. On halides, slabs with 1.5 to 2.1 times the atoms changed 12 cases' energies by 0.076 eV on average (2.1% of their mean size), and by at most 0.22. VASP, on the same structures and where it found the same total moments, changed 26 cases' energies by 0.035 eV on average (1.3% of their mean size), and by at most 0.18. A finer k-mesh changed 24 cases' energies by 0.007 eV on average (0.2% of their mean size), and by at most 0.08.", "With two or more ligands on the atom, one search alone can miss a far lower form. ", "Molecules and crystals passed our check of the changes between like cases, against measured or tabulated enthalpies, which include the vibrations that these energies lack. r²SCAN+rVV10's mean errors, with their shares of the enthalpies' mean size, were 0.17 eV (5%) for 19 sublimations of halides, 0.10 eV (9%) for 13 gaseous dimers and adducts, 0.31 eV (33%) for 9 gas reactions that each exchange two to four F for Cl (half of it from InF₃ alone) and 0.33 eV (35%) for 4 reactions that form gaseous acetylacetonates. In the first two groups its values mostly lie above the enthalpies. On r²SCAN+rVV10's structures the four shares were 4, 8, 50 and 52% in HSE06-D3(BJ); 11, 10, 39 and 46% in rev-vdW-DF2; 43, 42, 41 and 53% in RPBE; 4, 5, 35 and 24% in ωB97M-V.", "Energies are electronic ones, extrapolated to no smearing, with no zero-point, thermal or entropy terms and no spin–orbit coupling. They hold for this slab and coverage, and the slab's size wasn't varied for this case.", "These are differences between minima. No barrier was calculated, nor any decomposition of the ligands, and each gas is the one written molecule, though some would condense or form larger ones."], "values": [{"quantity": "energy to take up the last ligand from its acid", "definition": "[the surface with 1 Br on its La atom and 1 Cl fewer] + HBr → [the surface with 2 Br on its La atom and 2 Cl fewer] + HCl", "eV": {"r²SCAN+rVV10": -0.09, "HSE06-D3(BJ)": -0.14, "rev-vdW-DF2": -0.07, "RPBE": -0.04, "ωB97M-V": -0.09, "r²SCAN+rVV10 in VASP": -0.09}, "agreement": "The 4 methods with dispersion agree on the sign, and span 0.07 eV. RPBE, without dispersion, has the same sign as r²SCAN+rVV10."}, {"quantity": "energy for the atom to leave with its ligands", "definition": "[the surface with 2 Br on its La atom and 2 Cl fewer] → [the surface without its La atom and 3 Cl] + LaClBr₂", "eV": {"r²SCAN+rVV10": 4.99, "HSE06-D3(BJ)": 5.24, "rev-vdW-DF2": 4.56, "RPBE": 2.21, "ωB97M-V": 5.51, "r²SCAN+rVV10 in VASP": 4.97}, "agreement": "The 4 methods with dispersion agree on the sign, and span 0.95 eV, or 19% of r²SCAN+rVV10's value. RPBE, without dispersion, has the same sign as r²SCAN+rVV10."}, {"quantity": "energy for the atom to leave as its plain halide", "definition": "[the starting surface] → [the surface without its La atom and 3 Cl] + LaCl₃", "eV": {"r²SCAN+rVV10": 4.93, "HSE06-D3(BJ)": 5.1, "rev-vdW-DF2": 4.51, "RPBE": 2.21, "ωB97M-V": 5.44, "r²SCAN+rVV10 in VASP": 4.92}, "agreement": "The 4 methods with dispersion agree on the sign, and span 0.93 eV, or 19% of r²SCAN+rVV10's value. RPBE, without dispersion, has the same sign as r²SCAN+rVV10."}, {"quantity": "energy of the whole removal from this site", "definition": "[the starting surface] + 2 HBr → [the surface without its La atom and 3 Cl] + LaClBr₂ + 2 HCl", "eV": {"r²SCAN+rVV10": 4.81, "HSE06-D3(BJ)": 4.95, "rev-vdW-DF2": 4.43, "RPBE": 2.12, "ωB97M-V": 5.33, "r²SCAN+rVV10 in VASP": 4.78}, "agreement": "The 4 methods with dispersion agree on the sign, and span 0.90 eV, or 19% of r²SCAN+rVV10's value. RPBE, without dispersion, has the same sign as r²SCAN+rVV10."}, {"quantity": "energy of the whole removal from the bulk crystal", "definition": "[one La atom's share of the bulk crystal] + 2 HBr → LaClBr₂ + 2 HCl", "eV": {"r²SCAN+rVV10": 3.37, "HSE06-D3(BJ)": 3.5, "rev-vdW-DF2": 3.11, "RPBE": 1.41, "ωB97M-V": 3.69}, "agreement": "The 4 methods with dispersion agree on the sign, and span 0.58 eV, or 17% of r²SCAN+rVV10's value. RPBE, without dispersion, has the same sign as r²SCAN+rVV10."}], "states": {"about": "All of these are r²SCAN+rVV10's, unless a key names another method. An atom's number is its place in the cell, and a bonded neighbour is any atom within about 1.3 times the sum of the covalent radii. A slab's gap and edges are those of the whole thin slab at its k-points, surface states and underside included, so they aren't the material's own. Where a molecule has no bound empty level, its LUMO is a state of its box. The dipole is the whole cell's, and is positive where its positive end is on top. Numbers differ from state to state. Positions are those of the reacting atom, its ligands and their bonded neighbours, or of the atoms around a vacancy, with the vacuum along +z.", "each": [{"state": "the starting surface", "formula": "La₂₄Cl₇₂", "bonded_neighbours_Å": {"La22": "8 Cl at 2.87 to 3.00"}, "bonds_that_tie_it_to_the_surface_Å": {"La22": [2.87, 2.87, 2.89, 2.93, 2.95, 2.95, 3.0, 3.0]}, "bader_charges_e": {"La22": 2.14}, "gap_eV": {"r²SCAN+rVV10": 4.34, "HSE06-D3(BJ)": 5.71}, "band_edges_from_the_vacuum_eV": {"r²SCAN+rVV10": {"highest_filled": -8.01, "lowest_empty": -3.68}, "HSE06-D3(BJ)": {"highest_filled": -8.57, "lowest_empty": -2.87}}, "dipole_e_Å": -0.01, "positions_Å": "La22 11.19 1.09 16.20; Cl56 10.42 -1.09 14.37; Cl57 13.23 -1.09 16.48; Cl65 12.98 1.09 13.88; Cl75 10.42 3.28 14.37; Cl76 13.23 3.28 16.48; Cl77 8.31 1.09 15.90; Cl85 10.32 -1.09 17.85; Cl89 10.31 3.28 17.85"}, {"state": "the surface with 1 Br on its La atom and 1 Cl fewer", "formula": "La₂₄BrCl₇₁", "other_starts_relaxed_by_dft_lie_higher_by_eV": [0.07, 0.15], "bonded_neighbours_Å": {"La22": "Cl85 2.87, Cl77 2.90, Cl65 2.94, Cl56 2.95, Cl75 2.95, Cl57 2.99, Cl76 3.01, Br96 3.03"}, "bonds_that_tie_it_to_the_surface_Å": {"La22": [2.87, 2.9, 2.94, 2.95, 2.95, 2.99, 3.01]}, "ligands'_bonds_to_metal_atoms_Å": ["Br: Br96–La20 3.03, Br96–La22 3.03"], "rise_from_its_starting_place_Å": 0.01, "bader_charges_e": {"La22": 2.13, "Br96": -0.67}, "gap_eV": {"r²SCAN+rVV10": 3.99, "HSE06-D3(BJ)": 5.3}, "dipole_e_Å": -0.02}, {"state": "the surface with 2 Br on its La atom and 2 Cl fewer", "formula": "La₂₄Br₂Cl₇₀", "other_starts_relaxed_by_dft_lie_higher_by_eV": [0.07, 0.15, 0.2], "bonded_neighbours_Å": {"La22": "Cl77 2.90, Cl65 2.94, Cl56 2.95, Cl75 2.95, Cl57 2.99, Cl76 2.99, Br96 3.02, Br95 3.03"}, "bonds_that_tie_it_to_the_surface_Å": {"La22": [2.9, 2.94, 2.95, 2.95, 2.99, 2.99]}, "ligands'_bonds_to_metal_atoms_Å": ["Br: Br95–La20 3.02, Br95–La22 3.03", "Br: Br96–La14 3.02, Br96–La22 3.02"], "rise_from_its_starting_place_Å": 0.01, "bader_charges_e": {"La22": 2.11, "Br95": -0.67, "Br96": -0.67, "sum over the ligands": -1.33}, "gap_eV": {"r²SCAN+rVV10": 3.98, "HSE06-D3(BJ)": 5.29}, "band_edges_from_the_vacuum_eV": {"r²SCAN+rVV10": {"highest_filled": -7.7, "lowest_empty": -3.72}, "HSE06-D3(BJ)": {"highest_filled": -8.2, "lowest_empty": -2.92}}, "dipole_e_Å": -0.05, "positions_Å": "La14 11.18 -3.31 16.21; La20 11.18 5.50 16.21; La22 11.19 1.09 16.22; Cl56 10.42 -1.10 14.41; Cl57 13.21 -1.10 16.47; Cl65 12.97 1.09 13.88; Cl75 10.41 3.29 14.41; Cl76 13.21 3.29 16.47; Cl77 8.30 1.09 15.90; Br95 10.26 3.30 18.07; Br96 10.26 -1.11 18.07"}, {"state": "HBr", "formula": "HBr", "bonded_neighbours_Å": {"H1": "Br2 1.42"}, "bader_charges_e": {"H1": 0.13, "Br2": -0.13}}, {"state": "HCl", "formula": "HCl", "bonded_neighbours_Å": {"H1": "Cl2 1.28"}, "bader_charges_e": {"H1": 0.29, "Cl2": -0.29}}, {"state": "the surface without its La atom and 3 Cl", "formula": "La₂₃Cl₆₉", "other_starts_relaxed_by_dft_lie_higher_by_eV": [0.01, 0.19, 0.56], "bonded_neighbours_Å": {"Cl55": "La13 2.77, La14 2.88", "Cl73": "La21 2.77, La20 2.88", "Cl63": "La17 2.80, La16 2.80", "Cl85": "La20 2.76, La16 2.98", "Cl81": "La14 2.76, La17 2.98", "La14": "Cl81 2.76, Cl54 2.85, Cl55 2.88, Cl59 2.89, Cl82 2.90, Cl56 2.90, Cl76 2.94", "La20": "Cl85 2.76, Cl61 2.85, Cl73 2.88, Cl84 2.89, Cl68 2.89, Cl70 2.90, Cl69 2.93", "La16": "9 Cl at 2.80 to 3.09"}, "gap_eV": {"r²SCAN+rVV10": 4.16, "HSE06-D3(BJ)": 5.48}, "dipole_e_Å": 0.16, "positions_Å": "La14 18.58 9.74 15.98; La16 22.20 16.32 14.21; La20 18.58 18.67 15.98; Cl55 17.50 12.23 15.02; Cl63 20.38 14.20 14.05; Cl73 17.50 16.18 15.02; Cl81 20.50 11.62 16.61; Cl85 20.50 16.79 16.61"}, {"state": "LaClBr₂", "formula": "LaBr₂Cl", "bonded_neighbours_Å": {"La1": "Cl2 2.57, Br3 2.73, Br4 2.73"}, "bader_charges_e": {"La1": 2.01, "Cl2": -0.68, "Br3": -0.66, "Br4": -0.66}, "homo_lumo_gap_eV": {"r²SCAN+rVV10": 4.29, "HSE06-D3(BJ)": 4.95}, "positions_Å": "La1 8.30 8.39 8.45; Cl2 6.15 7.98 7.10; Br3 9.90 6.22 8.87; Br4 9.55 10.78 8.02"}, {"state": "LaCl₃", "formula": "LaCl₃", "bonded_neighbours_Å": {"La1": "Cl3 2.58, Cl4 2.58, Cl2 2.58"}, "bader_charges_e": {"La1": 2.07, "Cl4": -0.69}}]}, "run_times": ["r²SCAN+rVV10 relaxation in our DFT code, with the learned potential PET-MAD choosing the steps, 16 runs (92 to 96 atoms): 38 to 142 s each on 16 vCPUs (AMD EPYC, Intel Xeon).", "r²SCAN+rVV10 single point in our DFT code, with a search for lower electronic states, 16 runs (92 to 96 atoms): 76 to 258 s each on 16 vCPUs (AMD EPYC, AMD EPYC 9755, Intel Xeon).", "search for low forms with the learned potential PET-MAD and D3(BJ), 7 runs (92 to 96 atoms): 480 to 2,035 s each on 16 vCPUs (AMD EPYC, Intel Xeon).", "search for low forms with the learned potential PET-MAD and D3(BJ) (96 atoms): 1,406 s on 32 vCPUs (AMD EPYC).", "rev-vdW-DF2 single point in our DFT code, with a search for lower electronic states, 5 runs (92 to 96 atoms): 58 to 134 s each on 16 vCPUs (AMD EPYC, AMD EPYC 9755).", "RPBE single point in our DFT code, with a search for lower electronic states, 5 runs (92 to 96 atoms): 40 to 106 s each on 16 vCPUs (AMD EPYC, AMD EPYC 9755, Intel Xeon).", "HSE06-D3(BJ) single point in our DFT code, with a search for lower electronic states, 3 runs (92 to 96 atoms): 18 to 22 s each on one H200.", "ωB97M-V single point in our DFT code, with a search for lower electronic states, 3 runs (96 atoms): 46 to 47 s each on one H100.", "HSE06-D3(BJ) single point in our DFT code, with a search for lower electronic states, 2 runs (96 atoms): 17 to 21 s each on one H100.", "search for a molecule's low forms with the learned potential OrbMol-v2, 4 runs (2 to 4 atoms): 9 to 13 s each on 8 vCPUs (AMD EPYC).", "r²SCAN+rVV10 relaxation of a molecule in our DFT code, with the learned potential OrbMol-v2 choosing the steps, 4 runs (2 to 4 atoms): 13 to 32 s each on 16 vCPUs (AMD EPYC).", "r²SCAN+rVV10 single point of a molecule in our DFT code, with a search for lower electronic states, 4 runs (2 to 4 atoms): 36 to 81 s each on 8 vCPUs (AMD EPYC, Intel Xeon).", "rev-vdW-DF2 single point of a molecule in our DFT code, with a search for lower electronic states, 4 runs (2 to 4 atoms): 19 to 58 s each on 8 vCPUs (AMD EPYC, Intel Xeon).", "RPBE single point of a molecule in our DFT code, with a search for lower electronic states, 4 runs (2 to 4 atoms): 9 to 28 s each on 8 vCPUs (AMD EPYC, Intel Xeon).", "HSE06-D3(BJ) single point of a molecule in our DFT code, with a search for lower electronic states, 3 runs (2 to 4 atoms): 17 to 31 s each on 8 vCPUs (AMD EPYC).", "ωB97M-V single point of a molecule in our DFT code, with a search for lower electronic states, 3 runs (2 to 4 atoms): 59 to 78 s each on 8 vCPUs (AMD EPYC).", "ωB97M-V single point in our DFT code, with a search for lower electronic states, 2 runs (92 atoms): 45 to 48 s each on one H200.", "HSE06-D3(BJ) single point of a molecule in our DFT code, with a search for lower electronic states (4 atoms): 41 s on 16 vCPUs (Intel Xeon 6975P-C).", "ωB97M-V single point of a molecule in our DFT code, with a search for lower electronic states (4 atoms): 91 s on 16 vCPUs (AMD EPYC 9755).", "r²SCAN+rVV10 single point of the bulk crystal in our DFT code, with a search for lower electronic states (8 atoms): 7 s on 16 vCPUs (AMD EPYC).", "rev-vdW-DF2 single point of the bulk crystal in our DFT code, with a search for lower electronic states (8 atoms): 5 s on 16 vCPUs (AMD EPYC).", "RPBE single point of the bulk crystal in our DFT code, with a search for lower electronic states (8 atoms): 5 s on 16 vCPUs (AMD EPYC).", "HSE06-D3(BJ) single point of the bulk crystal in our DFT code, with a search for lower electronic states (8 atoms): 97 s on 16 vCPUs (AMD EPYC).", "ωB97M-V single point of the bulk crystal in our DFT code, with a search for lower electronic states (8 atoms): 18 s on one H200."]}